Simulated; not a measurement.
{"reaction": "Si(nPr)Cl3 → SiHCl3 + propene", "what": "β-Hydride elimination from nPr in trichloro(propyl)silane, in the gas", "ligands": {"nPr": "propyl"}, "about": "Each species is calculated as one uncharged molecule in vacuum, in its lowest form found, whatever its form in a real solid, liquid or vapour. Molecules are chosen to fill series, and some have never been made.", "series": ["β-Hydride elimination from nPr in M(nPr)Cl3, in the gas", "β-Hydride elimination from X in SiCl3X, in the gas", "β-Hydride elimination from nPr in Si(nPr)Z3, in the gas"], "method": {"program": "The DFT code, in Gaussian basis sets, with all electrons and scalar relativity (X2C).", "structures": "Shapes, conformers and spins were searched with the learned potential OrbMol-v2. The lowest few of each spin were then relaxed in PBE0-D3(BJ), which also gave the harmonic vibrations. That used x2c-TZVPPall on C and H, and the energies' basis on other atoms.", "energies": "Single points on those structures, each with a search for lower electronic states, in x2c-TZVPPall (quadruple zeta from K on) with added diffuse functions, and with no counterpoise correction. Open shells are unrestricted, and so is a singlet where that lowers it. Each species has the spin that is lowest in ωB97M-V, which is the main method. ωB97M(2) is a double hybrid.", "CCSD(T)": "On restricted Hartree–Fock orbitals, in x2c-TZVPPall, plus MP2's change on going to x2c-QZVPPall with added diffuse functions. Hf to Hg instead have cc-pwCVTZ-PP and cc-pwCVQZ-PP, with core potentials. The valence is correlated, with any shells just under it, and the rest is frozen. It isn't extrapolated to a complete basis.", "thermal_terms": "An ideal gas at 1 bar, of rigid rotors with PBE0-D3(BJ)'s unscaled harmonic vibrations. The entropy of modes under about 100 cm⁻¹ is damped by Grimme's formula. Only one conformer counts, so entropies and free energies of floppy molecules are rough. All the methods share these terms, and the spin–orbit shift.", "charges_and_bond_orders": "Intrinsic charges and spin populations come from the DFT code's own form of intrinsic atomic orbitals, and bond orders are Wiberg–Mayer indices in similar orbitals.", "spin_orbit_coupling": "Only degenerate radicals' first-order lowering is counted, from their PBE0 orbitals, or for a free atom from the DFT code's built-in PBE atom."}, "check_against_measurements": "This kind of step is unchecked, as the check had no such case. On 16 measured enthalpies of reductive elimination (of H2, CH4, SiH4 or a halogen, mostly from groups 13 and 14), ωB97M-V is off by a mean of 11 kJ/mol (3.7%), and passes the marks that were set beforehand.", "check_of_the_search": "Of 139 random reactions that were searched again, with 2.5 times the effort and other random starts, 0 of 263 species and 2 of 32 saddles came out over 4 kJ/mol lower. The largest fall in a barrier was 41 kJ/mol (13%). The reaction enthalpies moved by a mean of 0.1 kJ/mol (0.04%). That leaves out 1 whose repeat hadn't ended.", "products_less_reactants": {"enthalpy_at_298_K_kJ_per_mol": {"ωB97M-V": 138.8, "PBE0-D3(BJ)": 149.4, "r²SCAN-D4": 140.1, "ωB97M(2)": 139.5, "CCSD(T)": 133.4}, "agreement": "The 5 values agree on its sign. They span 16 kJ/mol, or 12% of ωB97M-V's.", "its_parts_kJ_per_mol": {"ωB97M-V electronic energy": 154.0, "spin–orbit shift": 0.0, "PBE0-D3(BJ) zero-point energy": -16.2, "heating to 298 K": 1.0}, "PBE0-D3(BJ)_entropy_at_298_K_J_per_mol_K": 167, "ωB97M-V_Gibbs_energy_at_1_bar_kJ_per_mol": {"298 K": 89, "500 K": 53, "700 K": 18}, "D3(BJ)_dispersion's_part_of_PBE0's_value_kJ_per_mol": 13.9}, "barrier": {"path": "One step, in the reactant's spin, in which a hydrogen moves from the ligand's β carbon to the centre, through a four-membered ring. No other mechanism was searched, and one may be faster.", "search": "It's the lowest found in 16 tries with the learned potential OrbMol-v2, refined in PBE0-D3(BJ). Only the potential's own saddle, which lies close by, was followed downhill to both sides.", "check_against_measurements": "This reaction counts as unchecked, as the check had too few cases like it. A check on 9 measured activation energies (of β-hydride elimination from alkyls of B, Al and Ga, and of the decay of SiH4, Si2H6 and GeH4) missed its marks, as only 5 gave a saddle in PBE0. With ωB97M-V added for such saddles, 9 of the same cases give one, and ωB97M-V is off by a mean of 10 kJ/mol (6.3%), and most on Si2H6, whose saddle lies under its products. Its changes between like molecules are 83% off, and too few are clear for a verdict.", "from_the_separate_reactants_to_the_saddle_without_tunnelling": {"enthalpy_at_298_K_kJ_per_mol": {"ωB97M-V": 317.5, "PBE0-D3(BJ)": 309.5, "r²SCAN-D4": 301.1, "ωB97M(2)": 325.6, "CCSD(T)": 326.3}, "agreement": "The 5 values agree on its sign. They span 25 kJ/mol, or 8% of ωB97M-V's.", "its_parts_kJ_per_mol": {"ωB97M-V electronic energy": 330.4, "spin–orbit shift": 0.0, "PBE0-D3(BJ) zero-point energy": -11.8, "heating to 298 K": -1.1}, "PBE0-D3(BJ)_entropy_at_298_K_J_per_mol_K": -4, "ωB97M-V_Gibbs_energy_at_1_bar_kJ_per_mol": {"298 K": 319, "500 K": 319, "700 K": 319}, "D3(BJ)_dispersion's_part_of_PBE0's_value_kJ_per_mol": -4.1}, "saddle_in_PBE0-D3(BJ)": {"imaginary_wavenumber_cm⁻¹": 376, "breaking": [{"bond": "C–H", "length_Å": 1.94, "order": 0.1}, {"bond": "Si–C", "length_Å": 2.078, "order": 0.45}], "forming": [{"bond": "Si–H", "length_Å": 1.534, "order": 0.63}], "moving_hydrogen's_intrinsic_charge_e": -0.18, "centre's_intrinsic_charge_e": 1.04, "atoms_Å": "Si 0.000 0.000 0.000; C 1.740 -1.778 -2.065; C 0.464 -1.036 -2.042; C 0.373 0.346 -2.015; H 1.657 -2.753 -1.590; H 1.990 -1.934 -3.122; H 2.547 -1.208 -1.607; H 0.124 -1.516 -0.193; H -0.444 -1.603 -2.221; H 1.279 0.940 -2.028; H -0.540 0.831 -2.337; Cl -0.171 2.106 0.313; Cl -2.042 -0.339 0.320; Cl 1.785 -0.132 1.095"}}, "rates": {"method": "Transition-state theory for this one path, with no tunnelling or recrossing. It's capped where the step or its reverse would outrun the collisions of hard spheres 5 Å across. It's the forward rate alone, in the high-pressure limit, so a small molecule at a reactor's pressure can be far slower, and a surface far faster. The rates aren't checked against measurements, and an error of 10 kJ/mol changes one 8-fold at 300 °C. The methods share their entropies, whose error can be tenfold too, and isn't in the spread.", "200 °C": {"log10_of_the_rate_per_s": {"ωB97M-V": -22.2, "PBE0-D3(BJ)": -21.3, "r²SCAN-D4": -20.4, "ωB97M(2)": -23.1, "CCSD(T)": -23.2}, "spread_across_methods_in_powers_of_ten": 2.8, "in_ωB97M-V": {"set_by": "the saddle", "ΔH_kJ_per_mol": 317, "log10_of_the_prefactor_of_exp(−ΔH/RT)_per_s": 12.8}}, "300 °C": {"log10_of_the_rate_per_s": {"ωB97M-V": -16.0, "PBE0-D3(BJ)": -15.3, "r²SCAN-D4": -14.5, "ωB97M(2)": -16.7, "CCSD(T)": -16.8}, "spread_across_methods_in_powers_of_ten": 2.3, "in_ωB97M-V": {"set_by": "the saddle", "ΔH_kJ_per_mol": 317, "log10_of_the_prefactor_of_exp(−ΔH/RT)_per_s": 12.9}}, "400 °C": {"log10_of_the_rate_per_s": {"ωB97M-V": -11.6, "PBE0-D3(BJ)": -11.0, "r²SCAN-D4": -10.3, "ωB97M(2)": -12.2, "CCSD(T)": -12.3}, "spread_across_methods_in_powers_of_ten": 2.0, "in_ωB97M-V": {"set_by": "the saddle", "ΔH_kJ_per_mol": 317, "log10_of_the_prefactor_of_exp(−ΔH/RT)_per_s": 13.0}}}, "species": [{"species": "Si(nPr)Cl3", "name": "trichloro(propyl)silane", "formula": "C3H7Cl3Si", "spin": "singlet", "starts_relaxed": {"by the learned potential": 24, "by DFT, until clearly higher": 2}, "in_PBE0-D3(BJ)": {"bonds_to_the_centre": [{"ligand": "nPr", "count": 1, "distances_Å": {"Si–C": 1.847}, "bond_order": 0.86, "relaxed_force_constant_N_per_m": 302, "ligand's_intrinsic_charge_e": -0.23}, {"ligand": "Cl", "count": 3, "distances_Å": {"Si–Cl": 2.042}, "bond_order": 0.89, "relaxed_force_constant_N_per_m": 283, "ligand's_intrinsic_charge_e": -0.31}], "angles_degrees": {"C–Si–Cl": [111], "Cl–Si–Cl": [108]}, "centre's_charge_e": {"intrinsic": 1.16, "Bader": 2.9}, "dipole_moment_D": 2.25, "highest_filled_level_eV": -8.91, "orbital_gap_eV": 8.52, "zero_point_energy_kJ_per_mol": 262.5, "entropy_at_298_K_J_per_mol_K": 413, "strongest_harmonic_infrared_bands_[cm⁻¹,km/mol]": [[575, 118], [599, 177], [702, 54], [762, 57], [3123, 61]], "atoms_Å": "Si 0.000 0.000 0.000; C -4.211 0.076 0.107; C -2.777 0.085 0.608; C -1.768 -0.021 -0.533; H -4.396 0.916 -0.566; H -4.429 -0.843 -0.441; H -4.919 0.148 0.935; H -2.591 1.002 1.175; H -2.624 -0.742 1.307; H -1.919 -0.945 -1.101; H -1.896 0.804 -1.242; Cl 0.439 1.728 0.996; Cl 1.237 -0.137 -1.617; Cl 0.404 -1.565 1.248"}}, {"species": "SiHCl3", "name": "trichlorosilane (TCS)", "formula": "HCl3Si", "spin": "singlet", "starts_relaxed": {"by the learned potential": 16, "by DFT, until clearly higher": 3}, "in_PBE0-D3(BJ)": {"bonds_to_the_centre": [{"ligand": "H", "count": 1, "distances_Å": {"Si–H": 1.468}, "bond_order": 0.87, "relaxed_force_constant_N_per_m": 304, "ligand's_intrinsic_charge_e": -0.12}, {"ligand": "Cl", "count": 3, "distances_Å": {"Si–Cl": 2.03}, "bond_order": 0.91, "relaxed_force_constant_N_per_m": 300, "ligand's_intrinsic_charge_e": -0.3}], "angles_degrees": {"Cl–Si–Cl": [109, 110], "Cl–Si–H": [109]}, "centre's_charge_e": {"intrinsic": 1.02, "Bader": 2.89}, "dipole_moment_D": 0.8, "highest_filled_level_eV": -9.41, "orbital_gap_eV": 8.99, "zero_point_energy_kJ_per_mol": 37.0, "entropy_at_298_K_J_per_mol_K": 315, "strongest_harmonic_infrared_bands_[cm⁻¹,km/mol]": [[248, 6], [493, 23], [600, 275], [796, 242], [2303, 48]], "atoms_Å": "Si 0.000 0.000 0.000; H 1.067 -0.808 -0.602; Cl 0.618 1.927 0.159; Cl -0.438 -0.725 1.845; Cl -1.654 -0.085 -1.173"}}, {"species": "propene", "name": "propene", "formula": "C3H6", "smiles": "C=CC", "spin": "singlet"}], "run_times": ["search over shapes, conformers and spins, with the learned potential OrbMol-v2, 3 runs (5 to 14 atoms): 18 to 46 s each on 4 vCPUs (AMD EPYC).", "PBE0-D3(BJ) relaxations and vibrations, in the DFT code (14 atoms): 63 s on 8 vCPUs (AMD EPYC).", "single points in four functionals, with PBE0's charges and bond orders, in the DFT code, 2 runs (14 atoms): 39 to 43 s each on 8 vCPUs (AMD EPYC).", "PBE0-D3(BJ) relaxations and vibrations, in the DFT code, 2 runs (5 to 9 atoms): 12 to 60 s each on 4 vCPUs (AMD EPYC).", "single points in four functionals, with PBE0's charges and bond orders, in the DFT code, 2 runs (5 to 9 atoms): 18 to 27 s each on 4 vCPUs (AMD EPYC).", "CCSD(T) in a triple-zeta basis, and MP2 in a quadruple-zeta one, in the DFT code, 2 runs (14 atoms): 69 to 111 s each on 16 vCPUs (AMD EPYC).", "CCSD(T) in a triple-zeta basis, and MP2 in a quadruple-zeta one, in the DFT code, 2 runs (5 to 9 atoms): 7 to 10 s each on 8 vCPUs (AMD EPYC).", "search for the saddle point, with the learned potential OrbMol-v2 (14 atoms): 187 s on 4 vCPUs (AMD EPYC).", "PBE0-D3(BJ) saddle search and vibrations, in the DFT code (14 atoms): 43 s on 8 vCPUs (AMD EPYC)."]}